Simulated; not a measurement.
{"series": "Responses to fields and strains: AlN with n Mg on cation sites and n Hf on cation sites, in a cell of 48 formula units, as a film at -1% strain", "what_changes": "the number n", "about": "These values are gathered from the members' own records, and the series may have further members that aren't given here. A pair of members is compared in the methods that have both. The methods disagree on it if two put it in opposite orders, each by more than any stated margin, and it's otherwise too close to tell if one is within that margin. Signs are counted likewise. A percentage is null where the mean size is within the margin. Agreement between methods doesn't show that they're right.", "quantities": [{"quantity": "the wurtzite phase's static permittivity along c", "methods_and_checks": ["DFT, for one domain at 0 K, from structures that the learned potential PET-MAD proposed. Each functional has its own relaxations. Against measurements, the static permittivity of stress-free cells in r²SCAN+rVV10 had errors of −35 to +15% (9 values) in AlN and its alloys."], "members": [{"member": "n = 0 (Al48N48)", "r²SCAN+rVV10": 8.97, "r²SCAN": 9.0, "PBEsol": 9.59, "LDA": 9.34}, {"member": "n = 4 (Al40Mg4Hf4N48)", "r²SCAN+rVV10": 10.46, "r²SCAN": 10.5, "PBEsol": 11.22, "LDA": 10.94}, {"member": "n = 8 (Al32Mg8Hf8N48)", "r²SCAN+rVV10": 11.41, "r²SCAN": 11.38, "PBEsol": 12.18, "LDA": 12.01}], "agreement": {"margin": 0.05, "all methods": {"on_each_member's_sign": {"agree": 3, "disagree": 0}, "on_each_pair's_order": {"agree": 3, "disagree": 0}}, "r²SCAN against r²SCAN+rVV10": {"on_each_member's_sign": {"agree": 3, "disagree": 0}, "on_each_pair's_order": {"agree": 3, "disagree": 0}, "mean_difference": 0.0133, "mean_absolute_difference_as_percent_of_the_mean_size": 0.3, "mean_absolute_difference_in_changes_between_members_as_percent_of_their_mean_size": 2.9}, "PBEsol against r²SCAN+rVV10": {"on_each_member's_sign": {"agree": 3, "disagree": 0}, "on_each_pair's_order": {"agree": 3, "disagree": 0}, "mean_difference": 0.717, "mean_absolute_difference_as_percent_of_the_mean_size": 7.0, "mean_absolute_difference_in_changes_between_members_as_percent_of_their_mean_size": 6.1}, "LDA against r²SCAN+rVV10": {"on_each_member's_sign": {"agree": 3, "disagree": 0}, "on_each_pair's_order": {"agree": 3, "disagree": 0}, "mean_difference": 0.483, "mean_absolute_difference_as_percent_of_the_mean_size": 4.7, "mean_absolute_difference_in_changes_between_members_as_percent_of_their_mean_size": 9.4}}}, {"quantity": "the wurtzite phase's e33, in C/m²", "methods_and_checks": ["DFT, for one domain at 0 K, from structures that the learned potential PET-MAD proposed. Each functional has its own relaxations. Against measurements, the constants e of stress-free cells in r²SCAN+rVV10 had errors of −13 to +24% (14 values) in AlN and its alloys."], "members": [{"member": "n = 0 (Al48N48)", "r²SCAN+rVV10": 1.34, "r²SCAN": 1.29, "PBEsol": 1.4, "LDA": 1.46}, {"member": "n = 4 (Al40Mg4Hf4N48)", "r²SCAN+rVV10": 1.68, "r²SCAN": 1.63, "PBEsol": 1.76, "LDA": 1.83}, {"member": "n = 8 (Al32Mg8Hf8N48)", "r²SCAN+rVV10": 2.06, "r²SCAN": 1.97, "PBEsol": 2.11, "LDA": 2.24}], "agreement": {"margin": 0.015, "all methods": {"on_each_member's_sign": {"agree": 3, "disagree": 0}, "on_each_pair's_order": {"agree": 3, "disagree": 0}}, "r²SCAN against r²SCAN+rVV10": {"on_each_member's_sign": {"agree": 3, "disagree": 0}, "on_each_pair's_order": {"agree": 3, "disagree": 0}, "mean_difference": -0.0633, "mean_absolute_difference_as_percent_of_the_mean_size": 3.7, "mean_absolute_difference_in_changes_between_members_as_percent_of_their_mean_size": 5.6}, "PBEsol against r²SCAN+rVV10": {"on_each_member's_sign": {"agree": 3, "disagree": 0}, "on_each_pair's_order": {"agree": 3, "disagree": 0}, "mean_difference": 0.0633, "mean_absolute_difference_as_percent_of_the_mean_size": 3.7, "mean_absolute_difference_in_changes_between_members_as_percent_of_their_mean_size": 4.2}, "LDA against r²SCAN+rVV10": {"on_each_member's_sign": {"agree": 3, "disagree": 0}, "on_each_pair's_order": {"agree": 3, "disagree": 0}, "mean_difference": 0.15, "mean_absolute_difference_as_percent_of_the_mean_size": 8.9, "mean_absolute_difference_in_changes_between_members_as_percent_of_their_mean_size": 8.3}}}, {"quantity": "the wurtzite phase's d33 with its plane clamped, in pm/V", "methods_and_checks": ["DFT, for one domain at 0 K, from structures that the learned potential PET-MAD proposed. Each functional has its own relaxations. Against measurements, the constants d of stress-free cells in r²SCAN+rVV10 had errors of −22 to +28% (9 values) in AlN and its alloys."], "members": [{"member": "n = 0 (Al48N48)", "r²SCAN+rVV10": 3.23, "r²SCAN": 3.13, "PBEsol": 3.67, "LDA": 3.65}, {"member": "n = 4 (Al40Mg4Hf4N48)", "r²SCAN+rVV10": 5.06, "r²SCAN": 4.91, "PBEsol": 5.75, "LDA": 5.74}, {"member": "n = 8 (Al32Mg8Hf8N48)", "r²SCAN+rVV10": 7.96, "r²SCAN": 7.59, "PBEsol": 8.96, "LDA": 9.17}], "agreement": {"margin": 0.05, "all methods": {"on_each_member's_sign": {"agree": 3, "disagree": 0}, "on_each_pair's_order": {"agree": 3, "disagree": 0}}, "r²SCAN against r²SCAN+rVV10": {"on_each_member's_sign": {"agree": 3, "disagree": 0}, "on_each_pair's_order": {"agree": 3, "disagree": 0}, "mean_difference": -0.207, "mean_absolute_difference_as_percent_of_the_mean_size": 3.8, "mean_absolute_difference_in_changes_between_members_as_percent_of_their_mean_size": 5.7}, "PBEsol against r²SCAN+rVV10": {"on_each_member's_sign": {"agree": 3, "disagree": 0}, "on_each_pair's_order": {"agree": 3, "disagree": 0}, "mean_difference": 0.71, "mean_absolute_difference_as_percent_of_the_mean_size": 13.1, "mean_absolute_difference_in_changes_between_members_as_percent_of_their_mean_size": 11.8}, "LDA against r²SCAN+rVV10": {"on_each_member's_sign": {"agree": 3, "disagree": 0}, "on_each_pair's_order": {"agree": 3, "disagree": 0}, "mean_difference": 0.77, "mean_absolute_difference_as_percent_of_the_mean_size": 14.2, "mean_absolute_difference_in_changes_between_members_as_percent_of_their_mean_size": 16.7}}}, {"quantity": "the wurtzite phase's thickness coupling kt², in %", "methods_and_checks": ["DFT, for one domain at 0 K, from structures that the learned potential PET-MAD proposed. Each functional has its own relaxations. Against measurements, the coupling of stress-free cells in r²SCAN+rVV10 had errors of −4 to +94% (7 values) in AlN and its alloys."], "members": [{"member": "n = 0 (Al48N48)", "r²SCAN+rVV10": 5.2, "r²SCAN": 4.8, "PBEsol": 5.7, "LDA": 6.1}, {"member": "n = 4 (Al40Mg4Hf4N48)", "r²SCAN+rVV10": 8.4, "r²SCAN": 7.9, "PBEsol": 9.2, "LDA": 9.8}, {"member": "n = 8 (Al32Mg8Hf8N48)", "r²SCAN+rVV10": 13.9, "r²SCAN": 12.9, "PBEsol": 14.9, "LDA": 16.2}], "agreement": {"margin": 0.15, "all methods": {"on_each_member's_sign": {"agree": 3, "disagree": 0}, "on_each_pair's_order": {"agree": 3, "disagree": 0}}, "r²SCAN against r²SCAN+rVV10": {"on_each_member's_sign": {"agree": 3, "disagree": 0}, "on_each_pair's_order": {"agree": 3, "disagree": 0}, "mean_difference": -0.633, "mean_absolute_difference_as_percent_of_the_mean_size": 6.9, "mean_absolute_difference_in_changes_between_members_as_percent_of_their_mean_size": 6.9}, "PBEsol against r²SCAN+rVV10": {"on_each_member's_sign": {"agree": 3, "disagree": 0}, "on_each_pair's_order": {"agree": 3, "disagree": 0}, "mean_difference": 0.767, "mean_absolute_difference_as_percent_of_the_mean_size": 8.4, "mean_absolute_difference_in_changes_between_members_as_percent_of_their_mean_size": 5.7}, "LDA against r²SCAN+rVV10": {"on_each_member's_sign": {"agree": 3, "disagree": 0}, "on_each_pair's_order": {"agree": 3, "disagree": 0}, "mean_difference": 1.53, "mean_absolute_difference_as_percent_of_the_mean_size": 16.7, "mean_absolute_difference_in_changes_between_members_as_percent_of_their_mean_size": 16.1}}}, {"quantity": "the wurtzite phase's C33, in GPa", "methods_and_checks": ["DFT, for one domain at 0 K, from structures that the learned potential PET-MAD proposed. Each functional has its own relaxations. Against measurements, the stiffness of stress-free cells in r²SCAN+rVV10 had errors of −16 to +14% (19 values) in AlN and its alloys."], "members": [{"member": "n = 0 (Al48N48)", "r²SCAN+rVV10": 414.0, "r²SCAN": 413.0, "PBEsol": 383.0, "LDA": 401.0}, {"member": "n = 4 (Al40Mg4Hf4N48)", "r²SCAN+rVV10": 332.0, "r²SCAN": 332.0, "PBEsol": 306.0, "LDA": 319.0}, {"member": "n = 8 (Al32Mg8Hf8N48)", "r²SCAN+rVV10": 258.0, "r²SCAN": 260.0, "PBEsol": 236.0, "LDA": 244.0}], "agreement": {"margin": 1.5, "all methods": {"on_each_member's_sign": {"agree": 3, "disagree": 0}, "on_each_pair's_order": {"agree": 3, "disagree": 0}}, "r²SCAN against r²SCAN+rVV10": {"on_each_member's_sign": {"agree": 3, "disagree": 0}, "on_each_pair's_order": {"agree": 3, "disagree": 0}, "mean_difference": 0.333, "mean_absolute_difference_as_percent_of_the_mean_size": 0.3, "mean_absolute_difference_in_changes_between_members_as_percent_of_their_mean_size": 1.9}, "PBEsol against r²SCAN+rVV10": {"on_each_member's_sign": {"agree": 3, "disagree": 0}, "on_each_pair's_order": {"agree": 3, "disagree": 0}, "mean_difference": -26.3, "mean_absolute_difference_as_percent_of_the_mean_size": 7.9, "mean_absolute_difference_in_changes_between_members_as_percent_of_their_mean_size": 5.8}, "LDA against r²SCAN+rVV10": {"on_each_member's_sign": {"agree": 3, "disagree": 0}, "on_each_pair's_order": {"agree": 3, "disagree": 0}, "mean_difference": -13.3, "mean_absolute_difference_as_percent_of_the_mean_size": 4.0, "mean_absolute_difference_in_changes_between_members_as_percent_of_their_mean_size": 0.6}}}]}